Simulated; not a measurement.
{"film": "amorphous In–Zn oxide (In:Zn = 5:1)", "defect": "an oxygen vacancy", "method": "Plane-wave PAW DFT in VASP 6.6.1, with the potentials In_d, Ga_d_GW, Zn, O and H, at 450 eV, in a periodic amorphous cell of about 72 metal atoms, made self-consistent at the one k-point (¼, ¼, ¼). Each run begins with a rough one in PBEsol, which in a charged cell gives a BRMIX warning, as it starts from neutral atoms. Every run is a single point at a structure that r²SCAN relaxed in our DFT code, in a cell that a learned potential had quenched. A defect's structure is a minimum from a search about one site. It needn't be the lowest there, nor its charge the stable one. The cell has one defect for about 100 O, and a uniform background cancels any charge. Its O are matched to the perfect film's by the least movement, which also names any vacant site, and a distance from the defect is from the nearest of that site and its H. r²SCAN and LAK are meta-GGAs, and HSE06 is a screened hybrid. A shift is a core electron's binding energy, as XPS sees it, less its element's mean in the perfect cell. An initial-state shift has no hole, and is that of the depth of r²SCAN's 1s level, for the metals too. A shift with the hole comes from the cost in total energy of taking an electron from one atom's O 1s, In 3d, Ga 2p or Zn 2p shell and out of the cell, while the valence electrons relax, without spin, and the atoms and the other core electrons are held. That cost less the 1s level's depth is set against its mean over eight O, or two atoms of that metal, drawn at random from the perfect cell, and the difference is added to the initial-state shift. A defect's cell is aligned with the perfect one on the levels of the half of the atoms that lie furthest from the defect. The atoms described are any hydroxyl's O, the nearest metal to any H on metal and, where electrons are trapped, the nearby metal or pair of metals whose spheres gain most s electrons in r²SCAN. Beside an H, those must also match the metals that hold the electrons in our DFT code. If that leaves no O or no metal, the most changed one is added, which is that within 4 Å whose 1s level the defect moves most, up or down. In, Ga and Zn count as bonded to O within 2.65, 2.35 and 2.5 Å, and to H within 2.45, 2.2 and 2.25, and H to O within 1.3.", "film's_making": "The film is modelled by 7 cubic, periodic and stoichiometric cells of 174 atoms, with no surface and no hydrogen of their own. A learned potential cooled each from a melt, at 30 K/ps from 1,900 to 700 K, at no pressure. Most compositions were cooled more slowly, but those like this one then tend to crystallise. 1 more of this film's cells was dropped for beginning to crystallise. r²SCAN relaxed the cells to zero pressure, though a cube keeps a shear stress of about 1 GPa, and aged them: it put a vacancy (neutral, and +2) or a proton at each O, or a hydride beside each metal atom, relaxed, undid that and relaxed again, and kept any form that was over 0.04 eV lower with no O–O or metal–metal bond. A wider search can still find lower ones. A sputtered or ALD film isn't made so, and its structure may differ.", "known_errors": "An initial-state shift can have the wrong sign beside a defect: in our first 450 or so defects, r²SCAN's hole added 0.4 to 1.0 eV at a hydroxyl, and took 0.3 to 1.0 eV from a metal with trapped electrons, 0.2 ± 0.1 from a hydride's metal and 0.1 ± 0.2 from an O beside a vacancy. Beside a charged defect that was alone, with no free carriers, the shifts would be roughly 0.2 eV higher for each positive charge and lower for each negative one, which can be 100% of them, and that isn't added. The few drawn atoms leave the zero of the shifts with a hole unsure by about 0.04 eV, or 8% of a shift of 0.5 eV. In five defects' cells, a cutoff of 600 eV or four k-points moved r²SCAN's shifts by at most 0.01 eV, or 2% of their mean size. Between gases, such shifts were within about 5% of those of PySCF with all electrons, though each metal had only two or three gases. No larger cell was tried, and no second code has repeated a film.", "lab_check": "Against hydroxyls' measured O 1s shifts in eight crystalline hydroxides and oxyhydroxides, r²SCAN's were 14% (0.16 eV) off on average, mostly too small, which passes our bar of 25%. LAK's and HSE06's were 12% off. In amorphous InGaZnO₄, ZnGa₂O₄ and ZnAl₂O₄, seven separations of O 1s from a metal's line, less the same in that metal's own oxide, were 92% (0.23 eV) off in r²SCAN, which misses that bar, though the sources themselves scatter by 0.1 to 0.3 eV. The shifts of metal–metal bonds in GaSe and InSe had the right sign and were 33% too small, but are too few for a test. No shift at a vacancy or a hydride was checked.", "series": "XPS shifts: oxygen vacancies in amorphous In–Zn oxide (In:Zn = 5:1)", "cell": {"name": "cell 7, site 101, from a later search", "atoms_with_no_defect": "In60 Zn12 O102", "side_Å": 13.26, "film's_density_g/cm³": 6.63}, "charge": "+2", "metals_about_the_vacant_site_in_the_perfect_film": "In4", "atoms_within_4_Å_of_the_defect_or_described_below,_by_their_numbers_in_this_cell,_xyz_in_Å": "the vacant site: 0.00 0.00 0.00; O 75: 1.07 0.15 -0.95; In 29: -0.58 -0.92 -1.89; In 6: 1.59 -1.56 0.14; O 156: -2.19 -0.62 -0.53; In 15: -1.94 1.14 0.68; In 7: 1.47 1.90 0.17; O 96: -0.37 2.37 0.99; O 164: 1.77 -0.41 1.88; In 2: -0.08 -1.01 2.79; O 158: -1.98 -0.34 2.20; O 109: 0.67 -2.65 -1.33; O 117: -1.40 0.99 -2.54; O 124: 0.23 -2.77 1.55; O 171: 1.04 3.22 -1.53; O 135: 2.45 2.43 1.93; O 160: 3.69 -1.47 0.08; O 98: -3.26 2.16 -0.71", "about_this_form": ["The perfect film here is a lower form of the cell, to which the search for this defect led, though the drawn atoms are the first form's."], "atoms": [{"line": "O 1s of atom 160", "is": "the most changed O within 4 Å", "neighbours_(and_how_many_O_each_metal_has)": "Zn at 1.99 Å (4 O), In at 2.10 Å (5 O), In at 2.20 Å (5 O), In at 2.38 Å (5 O)", "from_the_defect_Å": 3.97, "in_the_perfect_film": "Zn at 1.94 Å (4 O), In at 2.10 Å (6 O), In at 2.29 Å (5 O), In at 2.34 Å (5 O)", "moved_from_there_Å": 0.17, "initial-state_shift_in_r²SCAN_eV": 0.75, "of_which_the_change_from_the_perfect_film_eV": 0.46, "shift_with_the_hole_eV": {"r²SCAN": 0.67, "LAK": 0.71, "HSE06": 0.7}}, {"line": "In 3d of atom 15", "is": "the most changed metal within 4 Å", "neighbours": "O at 2.02, 2.12, 2.15, 2.17 and 2.20 Å; nearest metal In at 3.17 Å", "from_the_defect_Å": 2.36, "in_the_perfect_film": "O at 2.06, 2.12, 2.18, 2.20, 2.27 and 2.29 Å; nearest metal In at 3.21 Å", "moved_from_there_Å": 0.12, "initial-state_shift_in_r²SCAN_eV": -0.08, "of_which_the_change_from_the_perfect_film_eV": 0.28, "shift_with_the_hole_eV": {"r²SCAN": -0.09, "LAK": -0.1, "HSE06": -0.09}}], "other_atoms_within_4_Å": {"columns": "the atom (and its neighbours), its distance from the defect in Å, its initial-state shift in r²SCAN, and the change in that from the perfect film, in eV", "rows": ["O 75 (In3, was In4) 1.44 -0.06 -0.08", "In 29 (6 O) 2.18 0.05 -0.15", "In 6 (5 O, was 6 O) 2.23 0.15 0.26", "O 156 (In3, was In4) 2.33 -0.01 0.26", "In 7 (5 O, was 6 O) 2.41 -0.14 -0.26", "O 96 (In3) 2.59 -0.41 0.38", "O 164 (In3, was In4) 2.61 0.20 0.29", "In 2 (5 O) 2.97 0.14 0.08", "O 158 (In3Zn) 2.97 0.21 0.16", "O 109 (In3) 3.04 0.09 0.05", "O 117 (In4) 3.07 -0.23 -0.02", "O 124 (In4) 3.18 0.55 0.36", "O 171 (In3, was In4) 3.71 0.11 0.00", "O 135 (In3) 3.96 0.03 0.05", "O 98 (In4) 3.97 0.21 0.15"]}, "initial-state_shifts_in_r²SCAN_of_the_cell's_101_O": {"mean_change_from_the_perfect_film_of_the_12_within_4_Å_eV": 0.17, "greatest_eV": {"here": 0.92, "at_the_same_sites_in_the_perfect_film": 0.84}, "number_over_+0.8_eV": {"here": 1, "at_the_same_sites_in_the_perfect_film": 1}}, "rough_addition_to_the_shifts_beside_the_defect_if_it_were_alone,_with_no_background_or_free_carriers,_as_a_point_charge_in_the_film's_calculated_static_permittivity_eV": 0.33, "mean_seconds_for_one_hole_on_16_vCPUs,_with_the_last_two_starting_from_r²SCAN's_orbitals": {"the start in PBEsol": 210, "r²SCAN": 365, "LAK": 438, "HSE06": 2018}, "run_times": ["r²SCAN ground state, with core levels and field gradients, in VASP, 2 runs (173 to 174 atoms): 507 to 649 s each on 16 vCPUs (Intel Xeon).", "single points with a core hole in r²SCAN, then LAK, then HSE06, in VASP, 2 runs (173 atoms): 2,723 to 3,342 s each on 16 vCPUs (AMD EPYC, Intel Xeon).", "LAK ground state, with core levels and field gradients, in VASP (173 atoms): 748 s on 16 vCPUs (AMD EPYC).", "HSE06 ground state, with core levels and field gradients, in VASP (173 atoms): 3,089 s on 16 vCPUs (AMD EPYC)."]}